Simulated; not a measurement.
{"property": "adsorption energy", "adsorbate": "SiHMe3", "adsorbate_name": "trimethylsilane", "adsorbate_formula": "C3H10Si", "surface": "TiN(111), with a full layer of NH in the places of the next N", "series": ["Adsorption of trimethylsilyl compounds, Me3SiX, on TiN(111), with a full layer of NH in the places of the next N, changing the group X", "Adsorption of the methylsilanes on TiN(111), with a full layer of NH in the places of the next N, changing the number of methyl groups", "Adsorption of SiHMe3 on NHx-ended nitrides, changing the nitride", "Adsorption of SiHMe3 on TiN(111), changing how the surface is ended"], "definition": "The energy of the slab with one adsorbate, less those of the relaxed clean slab and the free adsorbate, so that a negative one means binding. It has no zero-point, thermal or spin–orbit term.", "method": "Plane-wave PAW DFT, with a dipole correction and Gaussian smearing of 0.2 eV, extrapolated to none. r²SCAN+rVV10 relaxed the slabs at a cutoff of 570 eV with a shifted 2×2 mesh, and their energies are single points with a shifted 3×3 mesh. rev-vdW-DF2 and vdW-DF2 each relaxed the lowest structure and its references again, with no search of its own (so a looser form may be lower in it) and with the slab scaled to its own lattice, at 510 eV (570 for vdW-DF2). The free adsorbate is in a box, at Γ with 0.01 eV of smearing, relaxed from a conformer that the learned potential OrbMol chose. The DFT code's cutoffs are the middle of a smooth edge, and its single points have its search for lower electronic states. The slab's runs have no spin.", "slab": "The slab was cut from the bulk crystal, with 7 atomic layers, of which 4 are Ti. The lowest 3 are held at the bulk's places. A held layer of O covers its back. Its cell has 48 Ti, 48 N, 12 H and 12 O, and one adsorbate on one side, which is 1.08 per nm².", "search": "The learned potential PET-MAD with D3 and another learned potential proposed poses from 240 starts and 48 further moves. DFT took a few steps in 10 trials, and went on to relax 4. The search was for the whole molecule, and didn't look for its reactions, whose products may lie much lower. Starts were put in contact, so a barrier may lie between the gas and a structure here.", "known_errors": "This sort of face wasn't checked against measurements. On others r²SCAN+rVV10 mostly bound small adsorbates too strongly, with mean errors of 23% for atoms, radicals and CO on bare metals, 31% for other molecules there and 41% on bare conducting compounds. Against the RPA on its own structures, on Cu, Ru, Mo and TiN, r²SCAN+rVV10 bound molecules more strongly by 0.42 eV on average (44%, in 38 cases), and atoms and radicals by 0.45 eV (12%, in 17). rev-vdW-DF2 did so by 21% and 13%. In 70 random cases, two searches that were at least as thorough as this one differed by over 0.05 eV in five (by up to 1.2 eV, or about 50%), and in a sixth only one of them found a minimum with the molecule whole. So a lower structure is missed in a few per cent or more. In 25 cases, 1.3 to 2 times the area moved the energy by 0.02 eV on average (1%), and 0.19 at most. On ten metallic faces two more held layers moved CO's and O's energies by 0.06 eV on average (2%), and by 0.13 at most.", "notes": ["The full, ordered layer is an idealised ending."], "adsorption_energy_eV": {"r²SCAN+rVV10": -0.45, "rev-vdW-DF2": -0.39, "vdW-DF2": -0.41}, "agreement": "The 3 functionals agree on the sign. They span 0.06 eV, or 13% of r²SCAN+rVV10's value.", "in_r²SCAN+rVV10": {"geometry": {"about": "A bond here is a distance within 0.4 Å of the sum of two covalent radii, or 0.3 Å with H.", "binding": "No atom of it is within bonding distance of the surface, and it has no ordinary hydrogen bond.", "pair_that_comes_nearest_to_a_bond_ang": {"adsorbate H to surface H": 2.11}, "height_of_its_lowest_C_over_the_outermost_N_ang": 3.32, "largest_move_in_the_slab_but_for_H_ang": {"Ti": 0.02}, "shortest_distance_to_its_periodic_images_ang": 6.13}, "parts_of_the_energy_eV": {"straining_the_slab": 0.02, "straining_the_adsorbate": 0.0, "between_its_periodic_images_without_the_slab": 0.0, "joining_the_two_in_those_shapes": -0.47}, "rVV10's_term_within_the_whole_eV": -0.33, "bader_charges_e": {"net_on_the_adsorbate's_atoms": 0.0}, "dipole_of_the_free_adsorbate_debye": 0.62, "work_function_clean_and_covered_eV": [2.49, 2.8], "other_relaxed_structures": [{"binding": "No atom of it is within bonding distance of the surface, and it has no ordinary hydrogen bond.", "energy_from_the_same_zero_eV": -0.42}], "structure": {"about": "In Å, from the slab's nearest atom, with z along the outward normal.", "cell_ang": [[10.347, 0.0, 0.0], [-5.174, 8.961, 0.0], [0.0, 0.0, 31.0]], "adsorbate": ["Si -1.75 3.04 2.92", "H -1.75 3.04 4.41", "C -0.85 4.56 2.31", "H -1.32 5.48 2.67", "H -0.85 4.59 1.22", "H 0.19 4.57 2.65", "C -3.53 3.07 2.32", "H -4.05 3.97 2.65", "H -4.08 2.20 2.67", "H -3.55 3.06 1.22", "C -0.89 1.50 2.31", "H -1.41 0.59 2.65", "H -0.87 1.48 1.22", "H 0.14 1.45 2.67"], "nearest_atoms_of_the_slab": ["H 0.00 0.00 0.00", "H 0.00 6.09 0.00", "H -5.27 3.05 0.00", "H 0.05 3.04 0.00", "H -2.66 4.61 0.00", "H -2.66 1.48 0.00", "N -0.02 0.06 -1.01", "N -5.21 3.05 -1.01", "N -0.02 6.05 -1.01", "N -0.02 3.05 -1.01", "N -2.62 1.56 -1.01", "N -2.62 4.55 -1.01", "H 2.55 4.54 0.01", "H -2.62 -1.44 0.01", "H -5.21 6.03 0.01", "H 2.55 1.55 0.01", "H -5.21 0.06 0.01", "H -2.62 7.53 0.01", "Ti -1.75 0.07 -2.08", "Ti 0.83 4.56 -2.08", "Ti -4.34 4.55 -2.08", "Ti -4.34 1.57 -2.08", "Ti -1.75 6.05 -2.08", "Ti 0.83 1.56 -2.08", "Ti -1.75 3.06 -2.06"]}}, "as_the_other_functionals_relaxed_it": {"rev-vdW-DF2": {"lattice_longer_by_percent": 0.1, "distance_from_its_H_to_H_ang": 2.13}, "vdW-DF2": {"lattice_longer_by_percent": 2.5, "distance_from_its_H_to_H_ang": 2.25}}, "orbital_levels_from_the_vacuum_eV": {"about": "An empty level within 1.2 eV of the vacuum is left out.", "r²SCAN+rVV10": {"free_adsorbate": {"highest_filled": -7.49}}}, "runs_below": "They are those on the slab with its adsorbate, and any that ran out of memory. The references' had like inputs, and are left out with their warnings. The first steps were stopped after six on purpose, which the DFT code can call a failure.", "run_times": ["relaxations with a learned potential, and not DFT (134 atoms): 31 s on one shared H100.", "search for poses with the learned potential PET-MAD-S 1.6.0 and D3 (134 atoms): 1,262 s on 16 vCPUs (AMD EPYC).", "r²SCAN+rVV10 first steps from several poses in the DFT code, 3 runs (134 atoms): 632 to 1,195 s each on 8 vCPUs (AMD EPYC).", "r²SCAN+rVV10 relaxation (134 atoms): 140 s on 8 vCPUs (AMD EPYC).", "run in the DFT code that needed more memory, 2 runs: 398 to 647 s each on 8 vCPUs (AMD EPYC, Intel Xeon).", "r²SCAN+rVV10 single point (134 atoms): 495 s on 16 vCPUs (AMD EPYC).", "r²SCAN+rVV10 single point, 3 runs (134 atoms): 387 to 862 s each on 8 vCPUs (AMD EPYC, Intel Xeon).", "rev-vdW-DF2 relaxation (134 atoms): 284 s on 8 vCPUs (Intel Xeon).", "rev-vdW-DF2 single point (134 atoms): 180 s on 8 vCPUs (AMD EPYC).", "vdW-DF2 relaxation (134 atoms): 1,087 s on 8 vCPUs (AMD EPYC).", "vdW-DF2 single point (134 atoms): 100 s on 16 vCPUs (AMD EPYC)."]}